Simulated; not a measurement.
{"formula": "MnNi12Sb3", "space_group": "P4/mmm", "property": "orbital make-up of the electronic states", "method": {"name": "r²SCAN, with Löwdin's projections of the states", "program": "our DFT code", "known_error": "In our tests on 61 crystals, our DFT code and VASP agreed within 0.05 eV on a centre and 1 point on a share nine times in ten, but another choice of orbitals often changes a share by 10 to 60% of itself, and typically moves a centre by 0.1 eV, or by 0.3 for an early metal's d and 0.7 for a metal's p."}, "notes": ["Our DFT code projects the states on free atoms' orbitals, made orthogonal by Löwdin's method, and our own script averages over energy, so counts and shares are approximate.", "A shell's centre is the mean energy of the middle 80% of its filled states, over all its element's atoms, and its marks are the means around their 10% and 90% points. Its count includes its share of the bonds, so a formally empty shell has one too.", "Energies are from the Fermi level, and states are counted down to −12 eV, or −17 for Sb 5s and Sb 5p. A shell may have gaps between its marks, so its centre is a mean and needn't be a level. Weight in a distant band can pull a mark far out, and the centre too.", "Densities of states are of both spins, and are converged to about 5%, except beside narrow peaks and in dips. Those at the Fermi level are averaged over about 0.1 eV, so beside a steep edge they take in its tail.", "The rest of the states lies in shells that aren't named, such as most elements' outer s, or in no orbital, as between the atoms. Most metals' empty p shells aren't projected on, so their neighbours' counts and shares take in part of that weight.", "These states are calculated without spin–orbit coupling, which would split Sb 5p.", "The remaining notes are on the crystal's structure and ground state.", "r²SCAN can give a metal moments that are too large, or that the real one lacks, and can choose the wrong order."], "caution": "The crystal's structure or ground state is in some doubt; see the notes after the results.", "values": {"filled_shells": {"Mn 3d": {"electrons_per_atom": 5.6, "centre_eV": -2.82, "lower_mark_eV": -4.6, "upper_mark_eV": -1.0}, "Ni 3d": {"electrons_per_atom": 8.9, "centre_eV": -2.12, "lower_mark_eV": -4.0, "upper_mark_eV": -0.9}, "Sb 5s": {"electrons_per_atom": 1.6, "centre_eV": -11.1, "lower_mark_eV": -12.8, "upper_mark_eV": -4.5}, "Sb 5p": {"electrons_per_atom": 3.6, "centre_eV": -5.51, "lower_mark_eV": -7.7, "upper_mark_eV": -2.4}}, "states_at_the_fermi_level_per_eV_per_atom": 0.6, "mean_states_per_eV_per_atom_in_ranges_from_the_fermi_level": {"−1.5 to 0 eV": 1.63, "−0.3 to 0 eV": 0.43, "0 to 0.3 eV": 0.83, "0 to 1.5 eV": 0.5}, "shares_at_the_fermi_level_percent": {"Ni 3d": 80, "Sb 5p": 12, "Mn 3d": 1, "Sb 5s": 1, "the rest": 6}, "states_at_the_fermi_level_per_eV_per_atom_of_its_element": {"Mn 3d": 0.12, "Ni 3d": 0.64, "Sb 5s": 0.019, "Sb 5p": 0.37}}, "structure": {"cell": {"a": 3.672, "c": 14.53}, "sites": [["Mn", "1a", 0, 0, 0], ["Ni", "1c", 0.5, 0.5, 0], ["Ni", "1d", 0.5, 0.5, 0.5], ["Ni", "2h", 0.5, 0.5, 0.2484], ["Ni", "4i", 0, 0.5, 0.1176], ["Ni", "4i", 0, 0.5, 0.3731], ["Sb", "1b", 0, 0, 0.5], ["Sb", "2g", 0, 0, 0.2432]], "relaxed_in": "r²SCAN", "starting_structure": "a calculated one from the Alexandria database"}, "ground_state": {"method": "r²SCAN", "program": "our DFT code", "energy_above_hull_meV_per_atom": 28, "magnetic_order": "ferromagnetic", "kind_of_order_is_decided_in_this_method": false}, "notes_on_the_results": {"notes": ["Within 1.5 eV of the Fermi level the density of states, per eV and atom and averaged over about 0.1 eV, is highest (3.55) at −1.45 eV. It stays above half of that from −1.88 to −0.93 eV, which reaches beyond those 1.5 eV. Within 1.5 eV of the Fermi level it is lowest (0.33) at +1.35 eV.", "The remaining notes are on the crystal's structure and ground state.", "The magnetic order is undecided, since the lowest states are too close to rank with confidence."]}, "run_times": {"this_property": ["Our DFT code, r²SCAN single point with density of states (16 atoms, 300 k-points, 1,620-point k-mesh for the density of states, spin-polarised): 80 s on 16 vCPUs (AMD EPYC)."]}}